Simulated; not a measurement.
{"formula": "K2PuO3", "space_group": "C2/m", "property": "relaxed structure and formation energy", "method": {"name": "r²SCAN", "program": "dft", "known_error": "On compounds of Pa to Cm in our tests, with or without rVV10, it missed over 50 measured formation enthalpies by 0.07 to 0.08 eV per atom and 147 volumes by 2.2% on average."}, "notes": ["A learned potential took the relaxation's first steps, and DFT finished it. No distortion of lower symmetry was looked for, except any that an order of spins or orbitals brings, so the crystal may be unstable against one.", "The values with spin–orbit coupling rest on a further run, with no atom moved and the spins started along c. All the others leave it out. With Pa to Cm we haven't tested the coupling's effect on the formation energy against measurement, and it can differ much between functionals and between programs.", "The hull is built from a list of measured and predicted phases of these elements, in the same method. Most of those were relaxed by a learned potential and then loosely by DFT, which in a few left the potential's cell as it was.", "In our tests the cohesive energies of Th to Cm missed by up to 1 eV per atom.", "The density takes Pu's mass number as 244.", "A label such as K1 counts that element's sites, in the structure's order.", "The formation energy is relative to bcc K, distorted δ-Pu (not its usual form, antiferromagnetic in r²SCAN, unlike the real metal) and O₂ molecules.", "A partly filled 5f shell has several states in r²SCAN, and a calculation can end in one that is up to 0.1 eV per atom above the lowest, with another gap and another ranking of the magnetic orders.", "The moments on plutonium are the spins alone, without the orbital moment, which opposes the spin and is usually as large or larger. The real moments on plutonium, and their order, may be quite different, or they may vanish.", "Plutonium has no stable isotope, so this crystal is radioactive.", "r²SCAN can choose the wrong magnetic order, or give one to a crystal that really has none."], "caution": "Some of these results are doubtful; see the notes after them.", "values": {"formation_energy_eV_per_atom": -2.558, "energy_above_hull_meV_per_atom": 0, "cohesive_energy_eV_per_atom": 4.8, "band_gap_eV": 0.86, "gap_is_direct": false, "least_direct_gap_eV": 0.9, "density_g_per_cm3": 5.95, "volume_Å3_per_atom": 17.24, "magnetic_order": "ferromagnetic", "kind_of_order_is_decided_in_this_method": false, "net_moment_μB_per_formula_unit": 4.0, "formation_energy_with_spin_orbit_eV_per_atom": -2.578, "band_gap_with_spin_orbit_eV": 0.8, "dimensions_of_bonding": 3, "is_polar": false, "nearest_neighbours_Å": {"Pu–O": 2.27, "K–O": 2.6}, "neighbours": {"K1": "6 O (2 at 2.60 and 4 at 2.94 Å, the nearest two 180° apart) [KO₆ octahedron, uneven bonds, angles 74 to 106°]", "K2": "6 O (2 at 2.67 and 4 at 2.69 Å) [KO₆ octahedron, angles 78 to 102°]", "K3": "6 O (2 at 2.64, 2 at 2.86 and 2 at 2.98 Å) [KO₆ octahedron, uneven bonds, angles 72 to 109°]", "Pu": "6 O at 2.27 Å [PuO₆ octahedron, angles 75 to 97°]", "O1": "2 Pu at 2.27 Å (105° apart) and 4 K (1 at 2.60, 1 at 2.67 and 2 at 2.86 Å)", "O2": "2 Pu at 2.27 Å (104° apart) and 4 K at 2.64 to 2.98 Å"}, "shortest_distances_of_other_pairs_Å": {"K–K": 3.34, "Pu–Pu": 3.57, "K–Pu": 3.58}, "lowest_mixture_of_other_formulas": [{"formula": "K3PuO4", "space_group": "Cmmm", "share_of_atoms": 0.667, "formation_energy_eV_per_atom": -2.341, "structure_is_from": "OQMD"}, {"formula": "KPuO2", "space_group": "R-3m", "share_of_atoms": 0.333, "formation_energy_eV_per_atom": -2.72, "structure_is_from": "Alexandria"}], "energy_above_that_mixture_meV_per_atom": -91}, "structure": {"cell": {"a": 6.193, "b": 10.772, "c": 6.554, "beta": 108.91}, "sites": [["K", "2a", 0, 0, 0], ["K", "2d", 0, 0.5, 0.5], ["K", "4g", 0, 0.3449, 0], ["Pu", "4h", 0, 0.1672, 0.5], ["O", "4i", 0.1801, 0, 0.6927], ["O", "8j", 0.2399, 0.1937, 0.3058]], "relaxed_in": "r²SCAN", "before_relaxation": {"source": "a calculated one from the Alexandria database", "space_group": "C2/m", "cell": {"a": 6.22, "b": 10.75, "c": 6.631, "beta": 108.69}, "sites": [["K", "2a", 0, 0, 0], ["K", "2d", 0, 0.5, 0.5], ["K", "4g", 0, 0.3427, 0], ["Pu", "4h", 0, 0.1671, 0.5], ["O", "4i", 0.178, 0, 0.6919], ["O", "8j", 0.2393, 0.1944, 0.3078]]}}, "notes_on_the_results": {"notes": ["Through its 6 O, Pu shares edges with 3 Pu. That count leaves out K.", "Another structure of this formula, one built by analogy with a form of K₂ThO₃, in space group C2/c, is level with the crystal, and has nearly the same volume.", "The magnetic order is undecided, since the lowest states are too close to rank with confidence.", "The band gap is indirect, from the zone-boundary point k = (0, 1, 0) to Γ. Both edges of the gap belong to the majority spin. The least direct gap within one spin lies at the zone-boundary point k = (0, 1, 0). r²SCAN puts the filled 5f levels of plutonium too high and the empty ones too low, so the real gap may be much wider than r²SCAN's, as it was by 1.5 to 2 eV in our tests of three dioxides. Here k is in the reciprocal axes of the conventional cell."]}, "run_times": {"relaxation_and_ground_state": ["The learned potential PET-OMat, first guess at the structure, which DFT may not use (12 atoms): 6 s on 4 vCPUs (Intel Xeon).", "r²SCAN single point, 6 runs (12 atoms, spin-polarised): from 51 s (45 k-points) to 95 s (100 k-points, light settings) on 4 vCPUs (Intel Xeon), summing to 6.7 min.", "r²SCAN single point, 15 runs (spin-polarised): from 19 s (12 atoms, 128 k-points, light settings) to 2.7 min (24 atoms, 48 k-points, light settings) on 16 vCPUs (Intel Xeon), summing to 17 min.", "r²SCAN relaxation (12 atoms, 100 k-points, spin-polarised, 6 steps): 91 s on 16 vCPUs (Intel Xeon).", "r²SCAN single point with band energies, 2 runs (12 atoms, 192 k-points, spin-polarised): 36 s (bands at 22 k-points) and 63 s (bands at 193 k-points) on 16 vCPUs (Intel Xeon).", "r²SCAN single point with band energies (12 atoms, 4×4×4 k-mesh, bands at 13 k-points, spin-polarised): 75 s on 4 vCPUs (Intel Xeon).", "r²SCAN+SOC single point with band energies (12 atoms, 4×4×4 k-mesh, bands at 13 k-points): 2.3 min on 16 vCPUs (Intel Xeon).", "Together these used 6.5 vCPU-hours."]}}